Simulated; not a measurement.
{"formula": "La5Tl3", "space_group": "I4/mcm", "property": "magnetic ground state among collinear orders", "method": {"name": "r²SCAN", "program": "dft", "known_error": "On metals with no moment on V to Ni or in an f shell in our tests, it told rightly whether a magnet has a net moment or is an antiferromagnet in 4 of 7, gave moments to 7 of 18 that have no magnetic order, and made weak magnets' moments several times too large. Its competing phases and elements may have used one too. Put on one zero, their energies agreed within 0.13 meV per atom in nine of ten, but about one magnetic run in fifty ended in another state."}, "notes": ["The moments are spins alone, and a site's is that within a sphere whose radius is about 0.4 of its atom's shortest bond.", "A label such as La1 counts that element's sites, in the structure's order.", "The values with spin–orbit coupling rest on a further run, with no atom moved and the spins started along c. All the others leave it out.", "The polarisation is averaged over about 0.1 eV.", "r²SCAN can give a metal moments that are too large, or that the real one lacks, and can choose the wrong order."], "caution": "Some of these results are doubtful; see the notes after them.", "structure": {"cell": {"a": 12.862, "c": 6.438}, "sites": [["La", "4b", 0, 0.5, 0.25], ["La", "16k", 0.0879, 0.2179, 0], ["Tl", "4a", 0, 0, 0.25], ["Tl", "8h", 0.1596, 0.6596, 0]], "relaxed_in": "r²SCAN", "starting_structure": "a calculated one from the Materials Project"}, "values": {"magnetic_order": "ferromagnetic", "kind_of_order_is_decided_in_this_method": true, "net_moment_μB_per_formula_unit": 1.1, "magnetisation_T": 0.048, "site_moments_μB": {"La1": 0.25, "La2": 0.08, "Tl2": -0.06}, "spin_polarisation_at_fermi_level_percent": 37, "with_spin_orbit": {"sizes_of_spin_moments_μB": {"La": {"from": 0.0, "to": 0.12}}, "net_spin_moment_μB_per_formula_unit": 0.16}, "without_it_on_the_same_k_points": {"sizes_of_spin_moments_μB": {"La": {"from": 0.07, "to": 0.24}}, "net_spin_moment_μB_per_formula_unit": 0.98}, "list_of_orders": [{"order": "parallel spins", "energy_meV_per_magnetic_atom": 0}, {"order": "spins opposed in 3/4 of the La1–La1 pairs at 9.10 Å", "energy_meV_per_magnetic_atom": 16.3}, {"order": "spins opposed in half of the La1–La1 pairs at 9.10 Å", "energy_meV_per_magnetic_atom": 17.9}, {"order": "spins opposed in all of the La1–La1 pairs at 9.10 Å", "energy_meV_per_magnetic_atom": 21}]}, "ground_state": {"method": "r²SCAN", "program": "dft", "energy_above_hull_meV_per_atom": 0}, "notes_on_the_results": {"notes": ["By their coarse meshes of k-points, the list's energies can be several meV off.", "This is the lowest state found from ten collinear starts. The list's distances and energies, per magnetic atom, are from rougher runs with fewer k-points, on the structure relaxed from parallel spins. With the two compared states relaxed and with the full k-points, the best other state lies 4.1 meV per magnetic atom higher. Most of the moment lies outside the spheres of the atoms that count as magnetic, so these energies aren't couplings between those atoms' spins. The list leaves out the state without moments, which lies at +28. The atoms that count as magnetic here are 1/5 of the La.", "Spin–orbit coupling takes the ground state's density of states at the Fermi level from 0.72 to 0.94 per eV per atom. So large a change may come from a sharp peak, and is then unreliable."]}}